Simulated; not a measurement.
{"title": "Selective deposition: binding and first reactions of Si₂H₆ [disilane] on amorphous HfO₂ with 6.7 OH per nm²", "notation": "A star marks what is bound to the surface. SiH₃ is silyl.", "series": [{"series": "Selective deposition: Si₂H₆ [disilane] on each surface", "what_changes": "the surface"}, {"series": "Selective deposition: each precursor on amorphous HfO₂ with 6.7 OH per nm²", "what_changes": "the precursor"}], "method": {"slab": "The slab was cut from a glass that the learned potential PET-MAD-S 1.6 quenched from the melt, and that r²SCAN+rVV10 relaxed to zero stress. Its lower part is held, and carries three split water molecules. That potential placed the water, and annealed the slab, and r²SCAN+rVV10 then chose among several forms. For this record DFT relaxed all but the 49 held atoms of the slab's 105 (Hf₂₈H₁₄O₆₃), in a periodic cell of 11.05 by 10.82 Å at 92° (1.19 nm²) that is 32.5 Å high.", "dft": "Plane-wave PAW DFT, with a cutoff of 540 eV (around which the plane waves fade out), the Γ point alone, Gaussian smearing of 0.01 eV and a dipole correction. Each gas is one molecule in a box, at the same cutoff. Structures were converged on r²SCAN+rVV10's own forces, to 0.03 eV/Å unless a doubt says otherwise, by our optimiser, in which a learned potential only chooses the next point. Each energy is then a single point with a search for lower electronic states, magnetic ones included. The values in HSE06-D3(BJ), optB88-vdW, rev-vdW-DF2 and ωB97M-V are such single points on r²SCAN+rVV10's structures, and not those methods' own minima or saddles.", "search_for_poses": "Poses of the whole molecule were proposed by the learned potential PET-MAD-S 1.6.0 and another learned potential, from 240 starts and by brief heating. DFT relaxed 6 of the lowest. The bound state is the lowest that stayed whole, of those and of the reactions' own starts, and a lower one may exist.", "search_for_reactions": "The sorts of reaction were chosen by rule, from the molecule's groups and the face's sites. Each was searched with the potential PET-MAD (PET-MAD-S 1.6, learned from r²SCAN without spin), with D3(BJ) added, from many docked starts at a few sites of each kind and from the lowest poses, by climbing from half-made bonds and by driving them. A second search with a learned potential proposed further paths. DFT followed the likeliest paths of the likeliest sorts, going by their tops and by how firmly their products are held. A product is its own path's, and a lower one may lie at another site. A saddle has a negative curvature in DFT, and was followed down on both sides. No barrier was searched for between the gas, the bound state and a path's own start, unless its outcome or doubts say so. A lower path, or another reaction altogether, may exist.", "warnings": "The optimiser's points go through the program's interface for dynamics, which can warn of a trajectory's energy whenever the search jumps to an unrelated structure. A real change of electronic state at a given structure shows against its single point, and is then listed as a doubt.", "states": "All of these are r²SCAN+rVV10's, unless a key names another method. An atom's number is its place in the cell, and a bonded neighbour is any atom within about 1.3 times the sum of the covalent radii, which at a saddle can be a mere contact. Energies count from the surface before the step, with any arriving gas far away. An imaginary wavenumber is from DFT's curvature along a direction that the optimiser's model gave, so its size is a lower limit. Bader's charges are left out where their basins were doubtful, and on a slab with covalent bonds between like atoms, where their signs can mislead. Löwdin's are on another scale, and are too positive by the electrons that their orbitals miss, as their mean shows. A slab's gap and edges are those of the whole thin slab at its k-points, surface states and underside included, so they aren't the material's own. Where a molecule has no bound empty level, its LUMO is a state of its box. The dipole is the whole cell's, and is positive where its positive end is on top. Lists of vibrations hold the other atoms still, and so can give a smaller imaginary one. Positions are those of the molecule and the atoms that hold it, with the vacuum along +z."}, "known_errors": ["This method's transition states missed our check against measurements: r²SCAN+rVV10 put 18 of 19, mostly of small molecules on silicon and metals, lower against the gas than experiments do, and was off by 0.38 eV on average (76% of their mean size, or 3.7 decades in a rate at 250 °C), and rev-vdW-DF2 by 0.30 eV (59%). A second check judged r²SCAN+rVV10's mean errors by pass marks that we fixed beforehand. Its measurements are mostly of small molecules, and its desorptions mostly of weakly bound ones, near 200 K. The 55 free-energy barriers to desorption from metals were 22% off, mostly too high, which passes, but is no better than guessing one value for all (rev-vdW-DF2 was 30% off, mostly too low, and misses). Without Au and Ag r²SCAN+rVV10's error is 32%, which would miss. The 31 on bare oxides and graphite were 18% off, which passes (rev-vdW-DF2 was 29% off, and misses). The 20 prefactors of desorption were 1.5 decades off, mostly too high, which only just passes, but is no better than guessing one value for all. The 16 free-energy barriers to a first reaction on metals were 26% off, mostly too low, which misses (rev-vdW-DF2 was 26% off, mostly too low, and misses). The 14 free-energy barriers to a layer's decomposition on metals were 51% off, mostly too high, which misses, and is no better than guessing one value for all (rev-vdW-DF2 was 50% off, and misses). The worst was four times too high, in a perfect layer that left its fragments no free site, and 3 more layers gave no value. The 10 chances that a precursor reacts at a collision were 4.2 decades off, too high in 8, which misses, and is no better than guessing one value for all (rev-vdW-DF2 was 4.0 decades off, too high in 8, and misses). About half of those references are our estimates from the dose that saturates a face, whereas the calculation is for its best site. The 12 chances that H₂ or CH₄ reacts at a collision with a metal were 1.6 decades off, too high in 12, which passes (rev-vdW-DF2 was 1.0 decades off, too high in 10, and passes). The 43 full layers' densities were 27% off, which misses. On metals the outcome was right for 42 of 43 molecules that react on heating, and 18 of 27 that leave whole, which misses. Another 5 of its slowest cases hadn't ended. No rate was checked for a precursor of Mo, Ru or Hf, on a native oxide, or for any precursor on a layer.", "In r²SCAN+rVV10, 39 bound states moved by 0.02 eV on average (1% of the binding), and by 0.2 eV at most. The tops of 34 fastest reactions moved by 0.11 eV (11% of the barrier): four were lower by 0.1 to 0.5 eV, and three were higher, the worst by 0.8 and 1.2 eV. Once a slower reaction's top fell by 0.5 eV, which made it the fastest. Both searches share their potentials and their rules for sites, so they can miss the same path.", "Outside the rates, energies are electronic ones, extrapolated to no smearing, with no zero-point, thermal or entropy terms and no spin–orbit coupling. They hold for this slab and coverage, and the slab's size wasn't varied for this case.", "The face is one ideal slab, without steps, defects or impurities other than any that its description names, and it carries one such molecule in each cell.", "These are calculated steps on ideal slabs, and no forecast of whether or where a film grows, even where the methods agree. A rule that we built on such steps called 22 of 50 published cases of selective deposition rightly (44%), where always saying “no selectivity” gets 25."], "doubts": ["This is one patch of 1.2 nm² of one glass, whose sites differ from each other and from other patches'."], "binding": {"value": {"quantity": "adsorption energy, which is negative where it binds. With its sign turned it's the barrier to desorption, if none lies in the way of adsorption", "eV": {"r²SCAN+rVV10": -0.6, "HSE06-D3(BJ)": -0.79, "optB88-vdW": -0.68, "rev-vdW-DF2": -0.5, "ωB97M-V": -0.67}, "agreement": "The slab's 5 methods with dispersion agree on the sign, and span 0.29 eV, or 48% of r²SCAN+rVV10's value."}, "relaxed_poses_above_the_lowest_in_r²SCAN+rVV10_eV": "0.00, 0.00, 0.01, 0.01, 0.04, 0.11. These are the relaxations' own energies, before any search for a lower magnetic state.", "held_by": "no bond or hydrogen bond, going by distances", "shortest_distances_Å": {"its H to the face's Hf": 2.54}, "states": {"the surface alone": {"bonded_neighbours_Å": {"Hf71": "O100 2.00, O56 2.04, O80 2.06, O70 2.12, O67 2.20, O61 2.25", "Hf73": "O59 1.95, O63 2.05, O76 2.08, O77 2.09, O66 2.20, O67 2.23"}, "bader_charges_e": {"Hf71": 2.71, "Hf73": 2.67}, "loewdin_charges_e": {"Hf71": 1.58, "Hf73": 1.55, "mean of all atoms": 0.03}, "gap_eV": {"r²SCAN+rVV10": 4.29, "HSE06-D3(BJ)": 5.31}, "band_edges_from_the_vacuum_eV": {"r²SCAN+rVV10": {"highest_filled": -5.69, "lowest_empty": -1.4}, "HSE06-D3(BJ)": {"highest_filled": -6.39, "lowest_empty": -1.07}}, "dipole_e_Å": 0.45}, "the free molecule": {"bonded_neighbours_Å": {"Si106": "H107 1.48, H109 1.48, H108 1.48, Si110 2.33", "H109": "Si106 1.48", "H113": "Si110 1.48"}, "loewdin_charges_e": {"Si106": 0.4, "H109": -0.07, "H113": -0.07, "mean of all atoms": 0.05}, "homo_lumo_gap_eV": {"r²SCAN+rVV10": 7.19, "HSE06-D3(BJ)": 7.47}}, "the bound molecule": {"bonded_neighbours_Å": {"Hf71": "O100 2.01, O56 2.04, O80 2.06, O70 2.12, O67 2.20, O61 2.26", "Hf73": "O59 1.96, O63 2.06, O76 2.08, O77 2.10, O66 2.20, O67 2.24", "Si106": "H107 1.48, H108 1.48, H109 1.49, Si110 2.34", "H109": "Si106 1.49", "H113": "Si110 1.48"}, "loewdin_charges_e": {"Hf71": 1.57, "Hf73": 1.52, "Si106": 0.44, "H109": -0.1, "H113": -0.09, "mean of all atoms": 0.03}, "gap_eV": {"r²SCAN+rVV10": 4.28, "HSE06-D3(BJ)": 5.32}, "dipole_e_Å": 0.49}}, "vibrations": {"method": "r²SCAN+rVV10, harmonic, with imaginary wavenumbers written as negative", "moving_atoms": "H6Si2", "zero_point_energy_less_the_reactants_eV": 0.03, "wavenumbers_per_cm": [2254, 2248, 2223, 2216, 2211, 2172, 941, 931, 916, 914, 889, 808, 642, 604, 430, 397, 350, 191, 114, 89, 85, 63, 45, 41]}, "positions_Å": "O56 -4.00 -3.94 13.47; O59 -4.05 -0.36 13.50; O61 -2.46 -6.13 14.81; O63 -2.19 1.72 14.25; O66 -4.49 1.87 15.10; O67 -2.80 -2.06 14.84; O70 -4.87 -5.51 15.84; Hf71 -3.33 -4.12 15.38; Hf73 -3.13 0.13 15.16; O76 -1.11 -0.30 15.40; O77 -4.55 -0.17 16.68; O80 -1.29 -3.98 15.62; O100 -4.14 -3.15 16.93; Si106 -1.55 2.31 17.81; H107 -0.55 2.58 16.75; H108 -0.91 1.50 18.88; H109 -2.67 1.51 17.24; Si110 -2.42 4.29 18.71; H111 -1.36 5.03 19.45; H112 -3.50 3.94 19.67; H113 -3.00 5.17 17.67"}, "reactions": [{"sort": "exchange of its H with the face's O–H", "equation": "O–H* + Si₂H₆ → O–SiH₂(SiH₃)* + H₂", "reacting_bonds": {"where_the_path's_search_began": "at an O atom bonded to three Hf, with the proton of a neighbour, an OH bonded to two Hf", "bonds_to_form": ["H96–H108", "Si106–O83"], "bonds_to_break": ["O82–H96", "Si106–H108"]}, "outcome": "Two saddles were found on the path.", "values": [{"quantity": "barrier, from the bound molecule to the highest saddle", "eV": {"r²SCAN+rVV10": 0.79, "HSE06-D3(BJ)": 0.82, "optB88-vdW": 0.85, "rev-vdW-DF2": 0.79, "ωB97M-V": 1.05}, "agreement": "The slab's 5 methods with dispersion span 0.26 eV, or 33% of r²SCAN+rVV10's value."}, {"quantity": "energy of the highest saddle, from the reactants apart", "eV": {"r²SCAN+rVV10": 0.19, "HSE06-D3(BJ)": 0.03, "optB88-vdW": 0.17, "rev-vdW-DF2": 0.28, "ωB97M-V": 0.38}, "agreement": "The slab's 5 methods with dispersion agree on the sign, and span 0.35 eV, or 184% of r²SCAN+rVV10's value."}, {"quantity": "reaction energy with all the products on the surface, from the reactants apart", "eV": {"r²SCAN+rVV10": -0.57, "HSE06-D3(BJ)": -0.68, "optB88-vdW": -0.73, "rev-vdW-DF2": -0.53, "ωB97M-V": -0.57}, "agreement": "The slab's 5 methods with dispersion agree on the sign, and span 0.20 eV, or 35% of r²SCAN+rVV10's value."}, {"quantity": "reaction energy with the by-product in the gas, from the reactants apart", "eV": {"r²SCAN+rVV10": -0.46, "HSE06-D3(BJ)": -0.55, "optB88-vdW": -0.61, "rev-vdW-DF2": -0.44, "ωB97M-V": -0.44}, "agreement": "The slab's 5 methods with dispersion agree on the sign, and span 0.17 eV, or 37% of r²SCAN+rVV10's value."}, {"quantity": "desorption energy of the by-product, which includes the surface's relaxation afterwards, with no barrier searched for", "eV": {"r²SCAN+rVV10": 0.11, "HSE06-D3(BJ)": 0.13, "optB88-vdW": 0.12, "rev-vdW-DF2": 0.09, "ωB97M-V": 0.13}, "agreement": "The slab's 5 methods with dispersion agree on the sign, and span 0.04 eV, or 36% of r²SCAN+rVV10's value."}], "states": [{"state": "the path's start", "is": "a minimum", "energy_eV": -0.59, "lengths_Å": {"H96–H108": 2.1, "Si106–O83": 3.71, "O82–H96": 0.96, "Si106–H108": 1.48}, "bonded_neighbours_Å": {"O82": "H96 0.96, Hf74 2.20, Hf64 2.21", "O83": "Hf84 2.10, Hf69 2.18, Hf64 2.23", "H96": "O82 0.96", "Si106": "H108 1.48, H107 1.48, H109 1.49, Si110 2.34", "H108": "Si106 1.48"}, "loewdin_charges_e": {"O82": -0.74, "O83": -0.76, "H96": 0.4, "Si106": 0.42, "H108": -0.09, "mean of all atoms": 0.03}, "gap_eV": {"r²SCAN+rVV10": 4.29, "HSE06-D3(BJ)": 5.35}, "dipole_e_Å": 0.45}, {"state": "saddle 1", "is": "a saddle", "energy_eV": 0.02, "lengths_Å": {"H96–H108": 2.08, "Si106–O83": 2.12, "O82–H96": 0.96, "Si106–H108": 1.5}, "angles_deg": {"O82–H96–H108": 135, "Si106–H108–H96": 106, "H108–Si106–O83": 80}, "imaginary_wavenumber_per_cm": 220, "bonded_neighbours_Å": {"O82": "H96 0.96, Hf74 2.18, Hf64 2.21", "O83": "Si106 2.12, Hf84 2.21, Hf69 2.26, Hf64 2.28", "H96": "O82 0.96", "Si106": "H108 1.50, H107 1.52, H109 1.52, O83 2.12, Si110 2.34", "H108": "Si106 1.50"}, "loewdin_charges_e": {"O82": -0.74, "O83": -0.78, "H96": 0.4, "Si106": 0.51, "H108": -0.14, "mean of all atoms": 0.03}, "gap_eV": {"r²SCAN+rVV10": 4.3, "HSE06-D3(BJ)": 5.32}, "dipole_e_Å": 0.12, "other_bonds_since_the_reactants": "Hf69–H107 formed"}, {"state": "intermediate 1", "is": "a minimum", "energy_eV": -0.33, "lengths_Å": {"H96–H108": 1.61, "Si106–O83": 1.74, "O82–H96": 0.98, "Si106–H108": 1.57}, "other_bonds_since_the_reactants": "Hf69–H107 formed"}, {"state": "saddle 2", "is": "a saddle", "energy_eV": 0.19, "lengths_Å": {"H96–H108": 0.92, "Si106–O83": 1.69, "O82–H96": 1.33, "Si106–H108": 1.91}, "angles_deg": {"O82–H96–H108": 174, "Si106–H108–H96": 114, "H108–Si106–O83": 86}, "imaginary_wavenumber_per_cm": 712, "bonded_neighbours_Å": {"O82": "Hf74 2.07, Hf64 2.10", "O83": "Si106 1.69, Hf84 2.29, Hf69 2.34, Hf64 2.45", "H96": "H108 0.92", "Si106": "H109 1.49, H107 1.55, O83 1.69, Si110 2.34", "H108": "H96 0.92"}, "loewdin_charges_e": {"O82": -0.73, "O83": -0.78, "H96": 0.22, "Si106": 0.77, "H108": -0.18, "mean of all atoms": 0.03}, "gap_eV": {"r²SCAN+rVV10": 4.11, "HSE06-D3(BJ)": 5.01}, "dipole_e_Å": 0.2, "other_bonds_since_the_reactants": "Hf69–H107 formed"}, {"state": "the path's end", "is": "a minimum", "energy_eV": -0.57, "lengths_Å": {"H96–H108": 0.75, "Si106–O83": 1.68, "O82–H96": 2.55, "Si106–H108": 4.08}, "bonded_neighbours_Å": {"O82": "Hf74 2.02, Hf64 2.02", "O83": "Si106 1.68, Hf84 2.28, Hf69 2.31, Hf64 2.64", "H96": "H108 0.75", "Si106": "H109 1.49, H107 1.49, O83 1.68, Si110 2.34", "H108": "H96 0.75"}, "loewdin_charges_e": {"O82": -0.73, "O83": -0.79, "H96": 0.03, "Si106": 0.77, "H108": 0.02, "mean of all atoms": 0.03}, "gap_eV": {"r²SCAN+rVV10": 4.24, "HSE06-D3(BJ)": 5.35}, "dipole_e_Å": 0.2}, {"state": "the surface after the step", "is": "a minimum", "lengths_Å": {"Si106–O83": 1.68}, "bonded_neighbours_Å": {"O82": "Hf64 2.02, Hf74 2.02", "O83": "Si106 1.68, Hf84 2.27, Hf69 2.31, Hf64 2.67", "Si106": "H109 1.49, H107 1.49, O83 1.68, Si110 2.34"}, "loewdin_charges_e": {"O82": -0.73, "O83": -0.79, "Si106": 0.77, "mean of all atoms": 0.04}, "gap_eV": {"r²SCAN+rVV10": 4.24, "HSE06-D3(BJ)": 5.34}, "band_edges_from_the_vacuum_eV": {"r²SCAN+rVV10": {"highest_filled": -6.03, "lowest_empty": -1.79}, "HSE06-D3(BJ)": {"highest_filled": -6.74, "lowest_empty": -1.4}}, "dipole_e_Å": 0.18, "other_bonds_since_the_reactants": "Hf64–O83 parted"}, {"state": "the leaving gas", "is": "a molecule of H₂", "lengths_Å": {"H96–H108": 0.74}, "bonded_neighbours_Å": {"H96": "H108 0.74", "H108": "H96 0.74"}, "bader_charges_e": {"H96": 0.0, "H108": 0.0}, "loewdin_charges_e": {"H96": 0.04, "H108": 0.04, "mean of all atoms": 0.04}, "homo_lumo_gap_eV": {"r²SCAN+rVV10": 10.91, "HSE06-D3(BJ)": 11.49}}], "vibrations_at_its_top": {"method": "r²SCAN+rVV10, harmonic, with imaginary wavenumbers written as negative", "moving_atoms": "H7O2Si2", "zero_point_energy_less_the_reactants_eV": -0.05, "wavenumbers_per_cm": [2238, 2196, 2184, 2169, 2075, 1869, 1338, 1182, 1107, 990, 941, 934, 868, 846, 801, 775, 670, 592, 551, 503, 454, 437, 414, 337, 318, 241, 219, 174, 141, 94, 84, 45, -698]}, "positions_Å": {"saddle 2": "Hf64 2.34 10.19 14.72; Hf69 -0.97 8.58 14.76; Hf74 4.58 12.04 16.19; O82 3.15 10.62 16.61; O83 0.99 8.63 16.04; Hf84 2.01 6.71 15.33; H96 2.55 9.88 17.55; Si106 0.30 8.95 17.55; H107 -1.13 8.64 17.02; H108 2.08 9.34 18.13; H109 0.45 7.84 18.52; Si110 -0.18 11.07 18.41; H111 0.44 12.16 17.61; H112 0.33 11.17 19.80; H113 -1.65 11.29 18.44", "the surface after the step": "Hf64 2.37 10.23 14.75; Hf69 -0.98 8.58 14.69; Hf74 4.55 12.01 16.22; O82 3.13 10.63 16.58; O83 0.84 8.50 16.10; Hf84 2.00 6.71 15.33; Si106 0.42 8.80 17.69; H107 -1.07 8.84 17.71; H109 0.82 7.61 18.50; Si110 1.21 10.75 18.72; H111 1.00 11.98 17.93; H112 2.58 10.64 19.28; H113 0.29 10.82 19.90"}}, {"sort": "scission of its Si–SiH₃ bond", "equation": "Si₂H₆ → SiH₃* + SiH₃*", "reacting_bonds": {"where_the_path's_search_began": "with the molecule's Si brought to an OH bonded to two Hf, and its Si to a Hf atom bonded to six O, across the bond between those", "bonds_to_form": ["Si106–O77", "Si110–Hf73"], "bonds_to_break": ["Si106–Si110"], "bonds_free_to_break_or_stay": ["O77–Hf73"]}, "outcome": "One saddle was found on the path. At the path's start a proton had already moved. Driven back in DFT, that crossed a saddle at about -0.16 eV in r²SCAN+rVV10, which isn't clearly above the rest of the path.", "doubts": ["Some of these results are doubtful; see the notes after them."], "values": [{"quantity": "barrier, from the bound molecule to the highest saddle", "eV": {"r²SCAN+rVV10": 0.74, "HSE06-D3(BJ)": 0.71, "optB88-vdW": 0.89, "rev-vdW-DF2": 0.79, "ωB97M-V": 0.88}, "agreement": "The slab's 5 methods with dispersion span 0.18 eV, or 24% of r²SCAN+rVV10's value."}, {"quantity": "energy of the highest saddle, from the reactants apart", "eV": {"r²SCAN+rVV10": 0.13, "HSE06-D3(BJ)": -0.08, "optB88-vdW": 0.21, "rev-vdW-DF2": 0.29, "ωB97M-V": 0.21}, "agreement": "The slab's 5 methods with dispersion disagree on the sign, and span 0.37 eV, or 285% of r²SCAN+rVV10's value."}, {"quantity": "reaction energy with all the products on the surface, from the reactants apart", "eV": {"r²SCAN+rVV10": -0.57, "HSE06-D3(BJ)": -0.78, "optB88-vdW": -0.53, "rev-vdW-DF2": -0.38, "ωB97M-V": -0.64}, "agreement": "The slab's 5 methods with dispersion agree on the sign, and span 0.40 eV, or 70% of r²SCAN+rVV10's value."}], "states": [{"state": "the saddle", "is": "a saddle", "energy_eV": 0.13, "lengths_Å": {"Si106–O77": 1.74, "Si110–Hf73": 3.2, "Si106–Si110": 2.55, "O77–Hf73": 2.09}, "angles_deg": {"Si110–Si106–O77": 96, "Hf73–O77–Si106": 113, "Si106–Si110–Hf73": 67, "O77–Hf73–Si110": 72}, "imaginary_wavenumber_per_cm": 220, "bonded_neighbours_Å": {"Hf73": "O59 1.99, O63 2.06, O76 2.08, O77 2.09, O66 2.21, O67 2.34, Si110 3.20", "O77": "Si106 1.74, Hf73 2.09, Hf74 2.17", "Si106": "H109 1.51, H108 1.51, H107 1.53, O77 1.74, Si110 2.55", "Si110": "H113 1.49, H111 1.51, H112 1.52, Si106 2.55, Hf73 3.20"}, "bader_charges_e": {"Hf73": 2.66, "O77": -1.54, "Si106": 2.65, "Si110": 1.63, "sum over the atoms from the gas": 0.08}, "loewdin_charges_e": {"Hf73": 1.5, "O77": -0.77, "Si106": 0.71, "Si110": 0.13, "mean of all atoms": 0.03}, "gap_eV": {"r²SCAN+rVV10": 3.44, "HSE06-D3(BJ)": 4.24}, "dipole_e_Å": 0.1, "other_bonds_since_the_reactants": "O100–H105 formed, and O77–H105 parted"}, {"state": "the path's end", "is": "a minimum", "energy_eV": -0.57, "lengths_Å": {"Si106–O77": 1.63, "Si110–Hf73": 2.89, "Si106–Si110": 4.05, "O77–Hf73": 2.16}, "bonded_neighbours_Å": {"Hf73": "O63 2.06, O59 2.06, O76 2.06, O77 2.16, O66 2.22, O67 2.44, Si110 2.89", "O77": "Si106 1.63, Hf73 2.16, Hf74 2.24", "Si106": "H108 1.48, H107 1.48, H109 1.50, O77 1.63", "Si110": "H113 1.51, H112 1.52, H111 1.53, Hf73 2.89"}, "bader_charges_e": {"Hf73": 2.62, "O77": -1.58, "Si106": 2.95, "Si110": 1.49, "sum over the atoms from the gas": 0.19}, "loewdin_charges_e": {"Hf73": 1.45, "O77": -0.78, "Si106": 0.95, "Si110": -0.04, "mean of all atoms": 0.03}, "gap_eV": {"r²SCAN+rVV10": 3.23, "HSE06-D3(BJ)": 3.98}, "dipole_e_Å": 0.39, "other_bonds_since_the_reactants": "O100–H105 formed, and O77–H105 parted"}], "notes_on_the_results": {"doubts": ["By the path's start, O77–H105 parted too. The energies include that."]}}, {"sort": "scission of its Si–H bond", "equation": "Si₂H₆ → SiH₂(SiH₃)* + H*", "reacting_bonds": {"where_the_path's_search_began": "with the molecule's Si brought to an OH bonded to one Hf, and its H to a Hf atom bonded to six O", "bonds_to_form": ["Si106–O100", "H108–Hf73"], "bonds_to_break": ["Si106–H108"]}, "outcome": "Three saddles were found on the path. The product has a lower form, which a learned potential found and DFT relaxed, and the way to it wasn't calculated. The reaction energy is that form's.", "doubts": ["Some of these results are doubtful; see the notes after them."], "values": [{"quantity": "barrier, from the bound molecule to the highest saddle", "eV": {"r²SCAN+rVV10": 0.89, "HSE06-D3(BJ)": 0.88, "optB88-vdW": 1.1, "rev-vdW-DF2": 1.0, "ωB97M-V": 1.14}, "agreement": "The slab's 5 methods with dispersion span 0.26 eV, or 29% of r²SCAN+rVV10's value."}, {"quantity": "energy of the highest saddle, from the reactants apart", "eV": {"r²SCAN+rVV10": 0.28, "HSE06-D3(BJ)": 0.09, "optB88-vdW": 0.42, "rev-vdW-DF2": 0.5, "ωB97M-V": 0.47}, "agreement": "The slab's 5 methods with dispersion agree on the sign, and span 0.41 eV, or 146% of r²SCAN+rVV10's value."}, {"quantity": "reaction energy with all the products on the surface, from the reactants apart", "eV": {"r²SCAN+rVV10": -0.07, "HSE06-D3(BJ)": -0.22, "optB88-vdW": -0.02, "rev-vdW-DF2": 0.12, "ωB97M-V": -0.13}, "agreement": "The slab's 5 methods with dispersion disagree on the sign, and span 0.34 eV, about a value near zero."}], "notes": ["Where two minima follow each other on the path, the saddle between them wasn't located. They can differ in conformation or in bonding."], "states": [{"state": "saddle 3", "is": "a saddle", "energy_eV": 0.28, "lengths_Å": {"Si106–O100": 1.65, "H108–Hf73": 1.97, "Si106–H108": 2.62}, "angles_deg": {"H108–Si106–O100": 94, "Si106–H108–Hf73": 135}, "imaginary_wavenumber_per_cm": 58, "bonded_neighbours_Å": {"Hf73": "H108 1.97, O59 2.04, O76 2.09, O63 2.10, O77 2.15, O67 2.30, O66 2.32", "O100": "Si106 1.65, Hf71 2.07", "Si106": "H107 1.50, H109 1.51, O100 1.65, Si110 2.32", "H108": "Hf73 1.97"}, "loewdin_charges_e": {"Hf73": 1.48, "O100": -0.79, "Si106": 0.82, "H108": -0.36, "mean of all atoms": 0.03}, "gap_eV": {"r²SCAN+rVV10": 3.55, "HSE06-D3(BJ)": 4.17}, "dipole_e_Å": 0.54, "other_bonds_since_the_reactants": "H101–O103 formed, and O100–H101 parted"}, {"state": "the settled product", "bonded_neighbours_Å": {"Hf73": "H108 1.92, O76 2.05, O63 2.07, O59 2.11, O77 2.16, O66 2.28, O67 2.39", "O100": "Si106 1.65, Hf71 2.08", "Si106": "H109 1.49, H107 1.49, O100 1.65, Si110 2.36", "H108": "Hf73 1.92"}, "bader_charges_e": {"Hf73": 2.63, "O100": -1.54, "Si106": 2.31, "H108": -0.62}, "loewdin_charges_e": {"Hf73": 1.42, "O100": -0.8, "Si106": 0.82, "H108": -0.4, "mean of all atoms": 0.03}, "gap_eV": {"r²SCAN+rVV10": 3.6, "HSE06-D3(BJ)": 4.34}, "dipole_e_Å": 0.47}], "notes_on_the_results": {"doubts": ["By intermediate 2, O100–H101 parted too. The energies include that.", "Another proposed path, which might be lower, came to nothing in DFT. The path has a hump, at which no saddle was found.", "At saddle 3 none of the step's own bonds is clearly forming or breaking: each is either well beyond a bond's length or little changed by the unstable mode, in which H108 moves most. So it's either a very loose saddle or that of another motion on the way, such as a group's turning. Values that rest on it are this path's, and a better path may lie lower."]}}, {"sort": "exchange of its SiH₃ with the face's O–H", "equation": "O–H* + Si₂H₆ → O–SiH₃* + SiH₄", "reacting_bonds": {"where_the_path's_search_began": "at an OH bonded to one Hf, with the proton of a neighbour, an OH bonded to one Hf", "bonds_to_form": ["H104–Si110", "Si106–O100"], "bonds_to_break": ["O103–H104", "Si106–Si110"], "pairs_that_the_search_drew_together": ["H101–O103"], "bonds_free_to_break_or_stay": ["O100–H101"]}, "outcome": "Three saddles were found on the path.", "values": [{"quantity": "barrier, from the bound molecule to the highest saddle", "eV": {"r²SCAN+rVV10": 0.94, "HSE06-D3(BJ)": 0.95, "optB88-vdW": 1.06, "rev-vdW-DF2": 0.97, "ωB97M-V": 1.07}, "agreement": "The slab's 5 methods with dispersion span 0.13 eV, or 14% of r²SCAN+rVV10's value."}, {"quantity": "energy of the highest saddle, from the reactants apart", "eV": {"r²SCAN+rVV10": 0.34, "HSE06-D3(BJ)": 0.16, "optB88-vdW": 0.38, "rev-vdW-DF2": 0.47, "ωB97M-V": 0.4}, "agreement": "The slab's 5 methods with dispersion agree on the sign, and span 0.31 eV, or 91% of r²SCAN+rVV10's value."}, {"quantity": "reaction energy with all the products on the surface, from the reactants apart", "eV": {"r²SCAN+rVV10": -1.5, "HSE06-D3(BJ)": -1.6, "optB88-vdW": -1.56, "rev-vdW-DF2": -1.31, "ωB97M-V": -1.65}, "agreement": "The slab's 5 methods with dispersion agree on the sign, and span 0.34 eV, or 23% of r²SCAN+rVV10's value."}, {"quantity": "reaction energy with the by-product in the gas, from the reactants apart", "eV": {"r²SCAN+rVV10": -1.08, "HSE06-D3(BJ)": -1.06, "optB88-vdW": -1.08, "rev-vdW-DF2": -0.96, "ωB97M-V": -1.16}, "agreement": "The slab's 5 methods with dispersion agree on the sign, and span 0.20 eV, or 19% of r²SCAN+rVV10's value."}, {"quantity": "desorption energy of the by-product, which includes the surface's relaxation afterwards, with no barrier searched for", "eV": {"r²SCAN+rVV10": 0.42, "HSE06-D3(BJ)": 0.54, "optB88-vdW": 0.48, "rev-vdW-DF2": 0.35, "ωB97M-V": 0.49}, "agreement": "The slab's 5 methods with dispersion agree on the sign, and span 0.19 eV, or 45% of r²SCAN+rVV10's value."}], "notes": ["Where two minima follow each other on the path, the saddle between them wasn't located. They can differ in conformation or in bonding.", "HSE06-D3(BJ)'s values are less sure, since the program warned of saddle 2 (dispersion reference change)."], "states": [{"state": "saddle 1", "is": "a saddle", "energy_eV": 0.34, "lengths_Å": {"H104–Si110": 2.92, "Si106–O100": 1.76, "O103–H104": 0.96, "Si106–Si110": 2.6, "H101–O103": 1.62, "O100–H101": 1.02}, "angles_deg": {"O103–H104–Si110": 127, "Si106–Si110–H104": 73, "Si110–Si106–O100": 89, "H101–O100–Si106": 106}, "imaginary_wavenumber_per_cm": 84, "bonded_neighbours_Å": {"O100": "H101 1.02, Si106 1.76, Hf71 2.15", "H101": "O100 1.02", "O103": "H104 0.96, Hf55 2.05", "H104": "O103 0.96", "Si106": "H109 1.49, H107 1.50, H108 1.55, O100 1.76, Si110 2.60", "Si110": "H113 1.50, H111 1.51, H112 1.52, Si106 2.60"}, "bader_charges_e": {"O100": -1.48, "H101": 0.64, "O103": -1.27, "H104": 0.57, "Si106": 2.68, "Si110": 1.6}, "loewdin_charges_e": {"O100": -0.71, "H101": 0.39, "O103": -0.74, "H104": 0.4, "Si106": 0.73, "Si110": 0.1, "mean of all atoms": 0.03}, "gap_eV": {"r²SCAN+rVV10": 2.94, "HSE06-D3(BJ)": 3.72}, "dipole_e_Å": -0.08}, {"state": "the path's end", "is": "a minimum", "energy_eV": -1.5, "lengths_Å": {"H104–Si110": 1.48, "Si106–O100": 1.62, "O103–H104": 3.4, "Si106–Si110": 5.42, "H101–O103": 0.97, "O100–H101": 2.12}, "bonded_neighbours_Å": {"O100": "Si106 1.62, Hf71 2.03", "H101": "O103 0.97", "O103": "H101 0.97, Hf55 1.97", "H104": "Si110 1.48", "Si106": "H109 1.49, H107 1.49, H108 1.49, O100 1.62", "Si110": "H104 1.48, H113 1.48, H111 1.48, H112 1.49"}, "bader_charges_e": {"O100": -1.54, "H101": 0.6, "O103": -1.27, "H104": -0.67, "Si106": 2.95, "Si110": 2.77}, "loewdin_charges_e": {"O100": -0.8, "H101": 0.4, "O103": -0.75, "H104": -0.07, "Si106": 0.95, "Si110": 0.59, "mean of all atoms": 0.03}, "gap_eV": {"r²SCAN+rVV10": 4.31, "HSE06-D3(BJ)": 5.4}, "dipole_e_Å": 0.27}, {"state": "the surface after the step", "is": "a minimum", "lengths_Å": {"Si106–O100": 1.62, "H101–O103": 0.97, "O100–H101": 2.08}, "bonded_neighbours_Å": {"O100": "Si106 1.62, Hf71 2.03", "H101": "O103 0.97", "O103": "H101 0.97, Hf55 1.97", "Si106": "H109 1.49, H107 1.49, H108 1.49, O100 1.62"}, "bader_charges_e": {"O100": -1.54, "H101": 0.6, "O103": -1.27, "Si106": 2.95}, "loewdin_charges_e": {"O100": -0.8, "H101": 0.4, "O103": -0.74, "Si106": 0.95, "mean of all atoms": 0.03}, "gap_eV": {"r²SCAN+rVV10": 4.32, "HSE06-D3(BJ)": 5.39}, "band_edges_from_the_vacuum_eV": {"r²SCAN+rVV10": {"highest_filled": -6.05, "lowest_empty": -1.73}, "HSE06-D3(BJ)": {"highest_filled": -6.75, "lowest_empty": -1.36}}, "dipole_e_Å": 0.24}]}], "rates": {"about": "Rates are by transition-state theory, from each named method's energies on r²SCAN+rVV10's structures, with a value for each temperature. The spread is the range of the methods' logarithms. rev-vdW-DF2 and optB88-vdW are close kin, so their agreement shows little. Gases are ideal, with their translation, rigid rotation, symmetry number and spin. Calculated vibrations are r²SCAN+rVV10's harmonic ones, of the whole molecule and of the surface's light atoms that it engages. A small imaginary one counts as real, and any under 50 cm⁻¹ is raised to that. Estimated vibrations come from a rule of ours, which turns a gas's rigid motions into soft vibrations and is fitted to calculated ones, so their prefactors are only typical ones. On 919 calculated states, most of them outside that fit, it misses the free energy's thermal part by 12% on average (about 13-fold in a rate at 280 °C), and by far more with bulky ligands, so it's shifted to match a like calculated state where there is one. Every site is taken to cover 0.2 nm², to match the calculated one, to ignore its neighbours and to trap each molecule that strikes it while it's empty. Desorption follows from that by detailed balance. “At once” marks a constant over kT/h, about 10¹³ s⁻¹, where this theory fails and no spread is given. A reaction's rate is how fast an unreacted site is converted for good, if that were its only reaction. A product can fall back until its by-product leaves, or until a further step uses it up, which is assumed to take a second. Only the time that a site spends unreacted is counted, so a rate can exceed that step's. The rate includes the wait for a molecule, so it can't exceed the collisions, and methods that all reach that limit may still differ on the barrier. Tunnelling, other conformers and a weakly bound molecule's free gliding are left out, so the spread isn't the whole error. These are single steps on an ideal face, and not rates of growth.", "celsius": [150, 250, 350, 450], "gas_pressure_Pa": 10, "log10_collisions_with_a_site_per_second": [4.5, 4.5, 4.4, 4.4], "the_whole_molecule": {"vibrations": "calculated", "entropy_of_adsorption_J_per_mol_K_at_250_C_and_1_bar": -133, "desorption": {"log10_prefactor_per_second_at_250_C": 15.2, "arrhenius_activation_energy_eV_at_250_C": {"r²SCAN+rVV10": 0.49, "rev-vdW-DF2": 0.39, "optB88-vdW": 0.57, "HSE06-D3(BJ)": 0.68, "ωB97M-V": 0.56}, "log10_rate_constant_per_second": {"r²SCAN+rVV10": [9.3, 10.4, 11.2, 11.7], "rev-vdW-DF2": [10.5, 11.4, 12.0, 12.4], "optB88-vdW": [8.4, 9.7, 10.6, 11.2], "HSE06-D3(BJ)": [7.1, 8.6, 9.7, 10.4], "ωB97M-V": [8.5, 9.8, 10.6, 11.2], "spread": [3.4, 2.8, 2.3, 2.0]}}, "log10_share_of_sites_taken_if_it_did_not_react": {"r²SCAN+rVV10": [-4.8, -6.0, -6.8, -7.3], "rev-vdW-DF2": [-6.0, -6.9, -7.6, -8.0], "optB88-vdW": [-3.9, -5.2, -6.1, -6.8], "HSE06-D3(BJ)": [-2.6, -4.2, -5.3, -6.0], "ωB97M-V": [-3.9, -5.3, -6.2, -6.8], "spread": [3.4, 2.7, 2.3, 2.0]}}, "reactions": [{"equation": "O–H* + Si₂H₆ → O–SiH₂(SiH₃)* + H₂", "vibrations": "calculated", "over_its_transition_state_from_the_bound_molecule": {"log10_prefactor_per_second_at_250_C": 10.7, "arrhenius_activation_energy_eV_at_250_C": {"r²SCAN+rVV10": 0.67, "rev-vdW-DF2": 0.66, "optB88-vdW": 0.72, "HSE06-D3(BJ)": 0.69, "ωB97M-V": 0.92}, "log10_rate_constant_per_second": {"r²SCAN+rVV10": [2.8, 4.3, 5.4, 6.1], "rev-vdW-DF2": [2.9, 4.4, 5.4, 6.1], "optB88-vdW": [2.1, 3.8, 4.9, 5.7], "HSE06-D3(BJ)": [2.5, 4.1, 5.1, 5.9], "ωB97M-V": [-0.3, 1.8, 3.3, 4.3], "spread": [3.2, 2.6, 2.1, 1.8]}}, "log10_reverse_rate_constant_per_second": {"r²SCAN+rVV10": [2.4, 4.0, 5.1, 5.8], "rev-vdW-DF2": [1.6, 3.4, 4.6, 5.4], "optB88-vdW": [0.7, 2.6, 3.9, 4.9], "HSE06-D3(BJ)": [2.9, 4.5, 5.5, 6.2], "ωB97M-V": [0.1, 2.2, 3.5, 4.5], "spread": [2.8, 2.3, 2.0, 1.7]}, "desorption_of_its_by_product": {"log10_rate_constant_per_second": {"r²SCAN+rVV10": ["at once", "at once", "at once", "at once"], "rev-vdW-DF2": ["at once", "at once", "at once", "at once"], "optB88-vdW": ["at once", "at once", "at once", 13.2], "HSE06-D3(BJ)": ["at once", "at once", 13.1, 13.1], "ωB97M-V": ["at once", "at once", "at once", 13.1]}}, "log10_chance_that_a_colliding_molecule_reacts_before_it_leaves": {"r²SCAN+rVV10": [-6.5, -6.1, -5.8, -5.6], "rev-vdW-DF2": [-7.6, -7.0, -6.6, -6.3], "optB88-vdW": [-6.2, -5.9, -5.7, -5.4], "HSE06-D3(BJ)": [-4.6, -4.6, -4.5, -4.5], "ωB97M-V": [-8.7, -7.9, -7.3, -6.9], "spread": [4.1, 3.3, 2.8, 2.4]}, "log10_rate_per_site_per_second_if_it_were_the_only_reaction": {"r²SCAN+rVV10": [-2.0, -1.7, -1.4, -1.2], "rev-vdW-DF2": [-3.1, -2.6, -2.2, -1.9], "optB88-vdW": [-1.7, -1.4, -1.2, -1.1], "HSE06-D3(BJ)": [-0.1, -0.1, -0.1, -0.1], "ωB97M-V": [-4.2, -3.5, -2.9, -2.5], "spread": [4.1, 3.4, 2.8, 2.4]}}, {"equation": "Si₂H₆ → SiH₃* + SiH₃*", "note": "By r²SCAN+rVV10 at 150 °C its product mostly falls back, so its rate rests on the assumed further step, and would be higher if that is quicker.", "vibrations": "calculated and estimated", "over_its_transition_state_from_the_bound_molecule": {"log10_prefactor_per_second_at_250_C": 10.7, "log10_rate_constant_per_second": {"r²SCAN+rVV10": [2.2, 3.8, 4.9, 5.7], "rev-vdW-DF2": [1.5, 3.3, 4.5, 5.3], "optB88-vdW": [0.3, 2.3, 3.7, 4.6], "HSE06-D3(BJ)": [2.5, 4.1, 5.1, 5.9], "ωB97M-V": [0.5, 2.4, 3.8, 4.7], "spread": [2.2, 1.8, 1.4, 1.3]}}, "log10_rate_per_site_per_second_if_it_were_the_only_reaction": {"r²SCAN+rVV10": [-7.0, -8.3, -9.1, -9.7], "rev-vdW-DF2": [-9.2, -10.1, -10.6, -11.0], "optB88-vdW": [-7.5, -8.7, -9.4, -10.0], "HSE06-D3(BJ)": [-4.5, -6.2, -7.4, -8.2], "ωB97M-V": [-6.2, -7.6, -8.6, -9.2], "spread": [4.7, 3.9, 3.2, 2.8]}}, {"equation": "Si₂H₆ → SiH₂(SiH₃)* + H*", "note": "By r²SCAN+rVV10 at 150 °C its product mostly falls back, so its rate rests on the assumed further step, and would be higher if that is quicker.", "vibrations": "calculated and estimated", "over_its_transition_state_from_the_bound_molecule": {"log10_prefactor_per_second_at_250_C": 10.7, "log10_rate_constant_per_second": {"r²SCAN+rVV10": [1.0, 2.9, 4.1, 5.1], "rev-vdW-DF2": [-0.3, 1.8, 3.2, 4.3], "optB88-vdW": [-1.5, 0.8, 2.4, 3.6], "HSE06-D3(BJ)": [1.2, 3.0, 4.2, 5.1], "ωB97M-V": [-2.0, 0.4, 2.1, 3.3], "spread": [3.2, 2.6, 2.1, 1.8]}}, "log10_rate_per_site_per_second_if_it_were_the_only_reaction": {"r²SCAN+rVV10": [-12.5, -12.7, -12.8, -12.9], "rev-vdW-DF2": [-14.7, -14.5, -14.3, -14.2], "optB88-vdW": [-13.1, -13.2, -13.2, -13.3], "HSE06-D3(BJ)": [-10.7, -11.3, -11.6, -11.9], "ωB97M-V": [-11.7, -12.1, -12.3, -12.5], "spread": [4.0, 3.2, 2.7, 2.3]}}, {"equation": "O–H* + Si₂H₆ → O–SiH₃* + SiH₄", "vibrations": "calculated and estimated", "over_its_transition_state_from_the_bound_molecule": {"log10_prefactor_per_second_at_250_C": 10.6, "log10_rate_constant_per_second": {"r²SCAN+rVV10": [0.1, 2.1, 3.4, 4.4], "rev-vdW-DF2": [-0.3, 1.8, 3.2, 4.2], "optB88-vdW": [-1.3, 0.9, 2.5, 3.6], "HSE06-D3(BJ)": [0.0, 2.0, 3.4, 4.4], "ωB97M-V": [-1.5, 0.8, 2.4, 3.5], "spread": [1.6, 1.3, 1.0, 0.9]}}, "log10_rate_per_site_per_second_if_it_were_the_only_reaction": {"r²SCAN+rVV10": [-4.7, -3.9, -3.3, -2.9], "rev-vdW-DF2": [-6.3, -5.2, -4.4, -3.8], "optB88-vdW": [-5.2, -4.3, -3.6, -3.2], "HSE06-D3(BJ)": [-2.6, -2.1, -1.8, -1.6], "ωB97M-V": [-5.4, -4.5, -3.8, -3.3], "spread": [3.7, 3.1, 2.6, 2.2]}}]}, "run_times": ["placing of the adsorbate's starts, by geometry alone: 2 s on 4 vCPUs (AMD EPYC).", "relaxations with a learned potential, and not DFT, 2 runs (113 atoms): 2 to 32 s each on one shared H100.", "anneals by molecular dynamics, and relaxations with a learned potential, and not DFT, 5 runs (108 to 113 atoms): 32 to 72 s each on one shared H100.", "search for poses with the learned potential PET-MAD-S 1.6.0 and D3 (113 atoms): 1,255 s on 16 vCPUs (AMD EPYC).", "r²SCAN+rVV10 relaxation, with the learned potential PET-MAD choosing the steps, 17 runs (105 to 113 atoms): 45 to 415 s each on 16 vCPUs (AMD EPYC, Intel Xeon).", "r²SCAN+rVV10 single point, with a search for lower electronic states, 37 runs (105 to 113 atoms): 84 to 577 s each on 16 vCPUs (AMD EPYC, Intel Xeon).", "r²SCAN+rVV10 relaxation of a molecule in the DFT code, with the learned potential PET-MAD choosing the steps, 3 runs (2 to 8 atoms): 19 to 61 s each on 8 vCPUs (AMD EPYC, Intel Xeon).", "r²SCAN+rVV10 single point of a molecule in the DFT code, with a search for lower electronic states, 3 runs (2 to 8 atoms): 20 to 43 s each on 8 vCPUs (AMD EPYC, Intel Xeon).", "search for the step's paths with the learned potential PET-MAD and D3(BJ), 4 runs (113 atoms): 3,861 to 4,987 s each on 16 vCPUs (AMD EPYC, Intel Xeon).", "first guesses at the step's saddles with the learned potential PET-MAD and D3(BJ), 4 runs (113 atoms): 316 to 825 s each on 16 vCPUs (AMD EPYC, Intel Xeon).", "searches for saddles and their ends with a learned potential, and not DFT, 12 runs (113 atoms): 27 to 661 s each on one shared H100.", "turning groups about their bonds, with no energies, 4 runs: 3 to 4 s each on 4 vCPUs (AMD EPYC).", "checks of the proposed structures with the learned potential PET-MAD and D3(BJ), 4 runs (113 atoms): 224 to 347 s each on 8 vCPUs (AMD EPYC).", "r²SCAN+rVV10 search for saddles and their ends in the DFT code, with the learned potential PET-MAD choosing the steps, 4 runs (113 atoms): 912 to 9,971 s each on 32 vCPUs (AMD EPYC, Intel Xeon).", "rev-vdW-DF2 single point of a molecule in the DFT code, with a search for lower electronic states, 3 runs (2 to 8 atoms): 16 to 47 s each on 8 vCPUs (Intel Xeon).", "optB88-vdW single point of a molecule in the DFT code, with a search for lower electronic states, 3 runs (2 to 8 atoms): 17 to 42 s each on 8 vCPUs (Intel Xeon).", "HSE06-D3(BJ) single point of a molecule in the DFT code, with a search for lower electronic states, 3 runs (2 to 8 atoms): 16 to 54 s each on 8 vCPUs (Intel Xeon).", "ωB97M-V single point of a molecule in the DFT code, with a search for lower electronic states, 3 runs (2 to 8 atoms): 49 to 153 s each on 8 vCPUs (Intel Xeon).", "rev-vdW-DF2 single point, with a search for lower electronic states, 3 runs (105 to 113 atoms): 45 to 115 s each on 16 vCPUs (AMD EPYC, Intel Xeon).", "optB88-vdW single point, with a search for lower electronic states, 3 runs (105 to 113 atoms): 53 to 93 s each on 16 vCPUs (AMD EPYC, Intel Xeon).", "HSE06-D3(BJ) single point, with a search for lower electronic states (105 atoms): 22 s on one H200.", "ωB97M-V single point, with a search for lower electronic states (105 atoms): 43 s on one H200.", "rev-vdW-DF2 single points on 3 structures in the DFT code, with a search for lower electronic states (113 atoms): 505 s on 16 vCPUs (Intel Xeon).", "optB88-vdW single points on 3 structures in the DFT code, with a search for lower electronic states (113 atoms): 172 s on 16 vCPUs (AMD EPYC).", "HSE06-D3(BJ) single points on 3 structures in the DFT code, with a search for lower electronic states (113 atoms): 1,238 s on 16 vCPUs (AMD EPYC).", "ωB97M-V single points on 3 structures in the DFT code, with a search for lower electronic states (113 atoms): 8,644 s on 16 vCPUs (Intel Xeon).", "rev-vdW-DF2 single points on 6 structures in the DFT code, with a search for lower electronic states (113 atoms): 526 s on 16 vCPUs (Intel Xeon).", "optB88-vdW single points on 6 structures in the DFT code, with a search for lower electronic states (113 atoms): 297 s on 16 vCPUs (AMD EPYC).", "HSE06-D3(BJ) single points on 6 structures in the DFT code, with a search for lower electronic states (113 atoms): 5,305 s on 16 vCPUs (Intel Xeon).", "ωB97M-V single points on 6 structures in the DFT code, with a search for lower electronic states (113 atoms): 12,033 s on 16 vCPUs (AMD EPYC).", "HSE06-D3(BJ) single point, with a search for lower electronic states, 2 runs (113 atoms): 1,254 to 1,432 s each on 16 vCPUs (Intel Xeon).", "ωB97M-V single point, with a search for lower electronic states, 2 runs (113 atoms): 1,700 to 1,784 s each on 16 vCPUs (AMD EPYC).", "rev-vdW-DF2 single points on 5 structures in the DFT code, with a search for lower electronic states, 2 runs (113 atoms): 238 to 240 s each on 16 vCPUs (AMD EPYC).", "optB88-vdW single points on 5 structures in the DFT code, with a search for lower electronic states, 2 runs (113 atoms): 235 to 887 s each on 16 vCPUs (AMD EPYC, Intel Xeon).", "HSE06-D3(BJ) single points on 5 structures in the DFT code, with a search for lower electronic states, 2 runs (113 atoms): 6,187 to 7,428 s each on 16 vCPUs (Intel Xeon).", "ωB97M-V single points on 5 structures in the DFT code, with a search for lower electronic states, 2 runs (113 atoms): 15,148 to 24,269 s each on 16 vCPUs (Intel Xeon).", "r²SCAN+rVV10 force constants by finite differences in the DFT code, 7 runs (105 to 113 atoms): 274 to 1,417 s each on 16 vCPUs (AMD EPYC, Intel Xeon).", "r²SCAN+rVV10 force constants by finite differences in the DFT code, 2 runs (2 to 8 atoms): 52 to 174 s each on 8 vCPUs (AMD EPYC, Intel Xeon).", "r²SCAN+rVV10 search for saddles and their ends in the DFT code, with the learned potential PET-MAD choosing the steps (113 atoms): 1,473 s on 16 vCPUs (Intel Xeon)."]}